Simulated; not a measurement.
{"formula": "K3BiAs6Se12", "space_group": "P-3", "property": "Bader charges", "method": {"name": "r²SCAN+rVV10, with Bader's analysis of the density", "program": "our DFT code", "known_error": "In our tests on over 100 crystals, our DFT code's and VASP's mean charges of an element differed by 0.01 e in the median, and by about 0.3 e at most, in perchlorates, where our DFT code's match a calculation with all the electrons."}, "notes": ["Sites are numbered by element in the order of the structure's list, and are given only where an element's atoms differ by 0.05 e or more.", "A Bader charge is not an oxidation state: in a salt it's usually smaller, and in an alloy it also counts how the atoms share the space.", "Our own script averages the atoms' charges, and gives any maximum of the density on a bond between two like atoms of a non-metal or metalloid to those atoms.", "The values leave out spin–orbit coupling.", "The remaining notes are on the crystal's structure and ground state.", "Without spin–orbit coupling, the gap in r²SCAN+rVV10 of a compound of Pb, Bi or Po can be far wider than the real one, as it is in PbTe and Bi₂Te₃.", "With spin–orbit coupling a gap in r²SCAN+rVV10 is usually too narrow, so it needn't be nearer the real one than the gap without."], "caution": "The crystal's structure or ground state is in some doubt; see the notes after the results.", "values": {"mean_charges_e": {"K": 0.83, "Bi": 1.12, "As": 0.51, "Se": -0.56}, "charges_of_unlike_sites_e": {"Se1": -0.63, "Se2": -0.48}, "mean_basin_volumes_Å3": {"K": 21.9, "Bi": 24.2, "As": 22.2, "Se": 33.7}}, "structure": {"cell": {"a": 9.752, "c": 7.622}, "sites": [["K", "1a", 0, 0, 0], ["K", "2d", "1/3", "2/3", 0.172], ["Bi", "1b", 0, 0, 0.5], ["As", "6g", 0.156, 0.4549, 0.6313], ["Se", "6g", 0.0635, 0.7861, 0.2808], ["Se", "6g", 0.0946, 0.629, 0.8062]], "relaxed_in": "r²SCAN+rVV10", "starting_structure": "a calculated one from the Materials Project"}, "ground_state": {"method": "r²SCAN+rVV10", "program": "our DFT code", "energy_above_hull_meV_per_atom": 0, "magnetic_order": "none"}, "notes_on_the_results": {"notes": ["The remaining notes are on the crystal's structure and ground state.", "The ground state's band edges weren't searched for again with spin–orbit coupling, so its gap with that may be too wide."]}, "run_times": {"this_property": ["Our DFT code, r²SCAN+rVV10 single point with Bader charges (22 atoms, 80 k-points): 22 s on 16 vCPUs (AMD EPYC)."]}}